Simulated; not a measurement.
{"formula": "CePu2Br8", "space_group": "Cm", "property": "magnetic ground state among collinear orders", "method": {"name": "r²SCAN+U (U = 1 eV on Ce)", "program": "dft", "known_error": "On oxides and halides of Ce and uranium we have tested it on only two measured magnets, which are too few to give its error."}, "notes": ["The moments are spins alone, and a site's is that within a sphere whose radius is about 0.4 of its atom's shortest bond.", "The values with spin–orbit coupling rest on a further run, with no atom moved and the spins started along c. All the others leave it out. A small change in Ce's spin doesn't show that the coupling matters little.", "A partly filled 5f shell has several states in r²SCAN, and a calculation can end in one that is up to 0.1 eV per atom above the lowest, with another gap and another ranking of the magnetic orders.", "The moments on plutonium are the spins alone, without the orbital moment, which opposes the spin and is usually as large or larger. The real moments on plutonium, and their order, may be quite different, or they may vanish. With five 5f electrons plutonium's real moment is about 1 μB at most, and with six it is zero, so a larger spin here doesn't mean a larger real moment.", "The electrons with a U may settle in several states, and this is the lowest that a search found in this cell. The moment on Ce is the spin alone, without the orbital moment, which opposes the spin and is usually larger."], "caution": "Some of these results are doubtful; see the notes after them.", "structure": {"cell": {"a": 9.185, "b": 13.553, "c": 6.988, "beta": 122.92}, "sites": [["Ce", "2a", 0, 0, 0], ["Pu", "4b", 0.176, 0.3131, 0.2367], ["Br", "2a", 0.6376, 0, 0.9383], ["Br", "2a", 0.7455, 0, 0.5011], ["Br", "4b", 0.0447, 0.1352, 0.3751], ["Br", "4b", 0.3324, 0.1288, 0.1791], ["Br", "4b", 0.4039, 0.2849, 0.7883]], "relaxed_in": "r²SCAN+U (U = 1 eV on Ce)", "starting_structure": "a calculated one from the Alexandria database"}, "values": {"magnetic_order": "antiferromagnetic", "kind_of_order_is_decided_in_this_method": false, "net_moment_μB_per_formula_unit": 0.0, "site_moments_μB": {"Ce": [1.1, -1.1], "Pu": [5.2, -5.2]}, "with_spin_orbit": {"sizes_of_spin_moments_μB": {"Ce": 1.12, "Pu": 5.02}}, "without_it_on_the_same_k_points": {"sizes_of_spin_moments_μB": {"Ce": 1.09, "Pu": 5.2}}, "list_of_orders": [{"order": "parallel spins", "energy_meV_per_magnetic_atom": 0}, {"order": "spins opposed in none of the Pu–Pu pairs at 4.90 Å, none at 5.07 Å, all at 6.16 Å and none of the Ce–Pu pairs at 4.52 Å", "energy_meV_per_magnetic_atom": 1.1}, {"order": "spins opposed in all of the Pu–Pu pairs at 4.90 Å, none at 5.07 Å, none at 6.16 Å and none of the Ce–Pu pairs at 4.52 Å", "energy_meV_per_magnetic_atom": 2.5}]}, "ground_state": {"method": "r²SCAN+U", "program": "dft", "energy_above_hull_meV_per_atom": 28}, "notes_on_the_results": {"notes": ["By their coarse meshes of k-points, the list's energies can be several meV off.", "The magnetic order is undecided, since the lowest states are too close to rank with confidence. One of them has a net moment of 1.1 μB per formula unit, and the values are for another. Pu spins are parallel out to 5.07 Å, and opposed in all of the Pu–Pu pairs at 6.16 Å and in all at 6.99 Å. Ce spins are opposed in all of the Ce–Ce pairs at 6.99 Å and in all at 7.96 Å. The spins form (001) layers 1.4 to 4.5 Å apart, two up and two down. The pairs of Pu spins that Br bridges at over 140° are Pu–Br–Pu at 6.16 Å (155°), all opposed.", "This is the lowest state found from 11 collinear starts. The list's distances and energies, per Ce or Pu atom, are from rougher runs with fewer k-points, on the structure relaxed from parallel spins. The order that ends lowest has none of Pu–Pu at 4.90 Å, none at 5.07 Å, all at 6.16 Å and all of Ce–Pu at 4.52 Å opposed. With the two compared states relaxed and with the full k-points, this state lies 5.7 meV per Ce or Pu atom below parallel spins. The list leaves out further states, from +2.8 up.", "The ground state's Fermi level lies less than 0.1 eV above a gap of about 0.5 eV, with 2 electrons between them for every 22 atoms. r²SCAN puts the filled 5f levels of plutonium too high and the empty ones too low, which can close a gap. Such salts are usually insulators, so the real crystal may well have a gap."]}}